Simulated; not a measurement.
{"series": "on bare β-Si₃N₄(0001): HfL₄ dissociates at its bond to L", "what_changes": "the ligand L", "about": "These values are gathered from the members' own records, and the series may have further members that aren't given here. A pair of members is compared in the methods that have both. The methods disagree on it if two put it in opposite orders, each by more than any stated margin, and it's otherwise too close to tell if one is within that margin. Signs are counted likewise. A percentage is null where the mean size is within the margin. Agreement between methods doesn't show that they're right.", "quantities": [{"quantity": "the barrier from the lowest earlier minimum on the surface to the saddle, in eV", "methods_and_checks": ["Plane-wave PAW DFT on slabs in the DFT code, with no zero-point terms. A learned potential proposed the structures, r²SCAN+rVV10 converged them, and any other method is a single point on those. This sort of step missed our check against measurements. Against 2 measured activation energies of water's and methanol's sticking on Si(001), with zero-point terms added, r²SCAN+rVV10 was off by 0.45 eV on average (123% of their mean size), and too low in each. On the same structures the error was 0.27 eV (74%) in HSE06-D3(BJ), 0.33 eV (92%) in rev-vdW-DF2, 0.15 eV (40%) in RPBE. An apparent activation energy of sticking is only a rough measure of the saddle's energy from the gas. No precursor was checked. RPBE has no dispersion term, so can put a state that dispersion binds, as it does a large adsorbed molecule, far too high. The methods' agreement is therefore also counted without it."], "members": [{"member": "Cl", "note": "Other bonds changed too, so its value isn't this step's."}, {"member": "NEtMe", "note": "Its own record lists a doubt.", "r²SCAN+rVV10": 1.11, "HSE06-D3(BJ)": 1.09, "rev-vdW-DF2": 1.07, "RPBE": 1.14, "ωB97M-V": 1.1}, {"member": "NMe₂", "note": "Its own record lists a doubt. Its saddle is very loose, or another motion's.", "r²SCAN+rVV10": 0.83, "HSE06-D3(BJ)": 0.92, "rev-vdW-DF2": 0.78, "RPBE": 0.67, "ωB97M-V": 0.75}], "agreement": {"margin": 0.03, "all methods but RPBE": {"on_each_member's_sign": {"agree": 2, "disagree": 0}, "on_each_pair's_order": {"agree": 1, "disagree": 0}}, "all methods": {"on_each_member's_sign": {"agree": 2, "disagree": 0}, "on_each_pair's_order": {"agree": 1, "disagree": 0}}, "HSE06-D3(BJ) against r²SCAN+rVV10": {"on_each_member's_sign": {"agree": 2, "disagree": 0}, "on_each_pair's_order": {"agree": 1, "disagree": 0}, "mean_difference": 0.035, "mean_absolute_difference_as_percent_of_the_mean_size": 5.7, "mean_absolute_difference_in_changes_between_members_as_percent_of_their_mean_size": 39.3}, "rev-vdW-DF2 against r²SCAN+rVV10": {"on_each_member's_sign": {"agree": 2, "disagree": 0}, "on_each_pair's_order": {"agree": 1, "disagree": 0}, "mean_difference": -0.045, "mean_absolute_difference_as_percent_of_the_mean_size": 4.6, "mean_absolute_difference_in_changes_between_members_as_percent_of_their_mean_size": 3.6}, "ωB97M-V against r²SCAN+rVV10": {"on_each_member's_sign": {"agree": 2, "disagree": 0}, "on_each_pair's_order": {"agree": 1, "disagree": 0}, "mean_difference": -0.045, "mean_absolute_difference_as_percent_of_the_mean_size": 4.6, "mean_absolute_difference_in_changes_between_members_as_percent_of_their_mean_size": 25.0}, "RPBE against r²SCAN+rVV10": {"on_each_member's_sign": {"agree": 2, "disagree": 0}, "on_each_pair's_order": {"agree": 1, "disagree": 0}, "mean_difference": -0.065, "mean_absolute_difference_as_percent_of_the_mean_size": 9.8, "mean_absolute_difference_in_changes_between_members_as_percent_of_their_mean_size": 67.9}}}, {"quantity": "the largest rise on the whole way from the reactants to the products, any desorption included, in eV", "methods_and_checks": ["Plane-wave PAW DFT on slabs in the DFT code, with no zero-point terms. A learned potential proposed the structures, r²SCAN+rVV10 converged them, and any other method is a single point on those. This sort of step missed our check against measurements. Against 2 measured activation energies of water's and methanol's sticking on Si(001), with zero-point terms added, r²SCAN+rVV10 was off by 0.45 eV on average (123% of their mean size), and too low in each. On the same structures the error was 0.27 eV (74%) in HSE06-D3(BJ), 0.33 eV (92%) in rev-vdW-DF2, 0.15 eV (40%) in RPBE. An apparent activation energy of sticking is only a rough measure of the saddle's energy from the gas. No precursor was checked. RPBE has no dispersion term, so can put a state that dispersion binds, as it does a large adsorbed molecule, far too high. The methods' agreement is therefore also counted without it."], "members": [{"member": "Cl", "note": "Other bonds changed too, so its value isn't this step's."}, {"member": "NEtMe", "note": "Its own record lists a doubt.", "r²SCAN+rVV10": 1.11, "HSE06-D3(BJ)": 1.09, "rev-vdW-DF2": 1.07, "RPBE": 1.14, "ωB97M-V": 1.1}, {"member": "NMe₂", "note": "Its own record lists a doubt. Its saddle is very loose, or another motion's.", "r²SCAN+rVV10": 0.83, "HSE06-D3(BJ)": 0.92, "rev-vdW-DF2": 0.78, "RPBE": 0.67, "ωB97M-V": 0.75}], "agreement": {"margin": 0.03, "all methods but RPBE": {"on_each_member's_sign": {"agree": 2, "disagree": 0}, "on_each_pair's_order": {"agree": 1, "disagree": 0}}, "all methods": {"on_each_member's_sign": {"agree": 2, "disagree": 0}, "on_each_pair's_order": {"agree": 1, "disagree": 0}}, "HSE06-D3(BJ) against r²SCAN+rVV10": {"on_each_member's_sign": {"agree": 2, "disagree": 0}, "on_each_pair's_order": {"agree": 1, "disagree": 0}, "mean_difference": 0.035, "mean_absolute_difference_as_percent_of_the_mean_size": 5.7, "mean_absolute_difference_in_changes_between_members_as_percent_of_their_mean_size": 39.3}, "rev-vdW-DF2 against r²SCAN+rVV10": {"on_each_member's_sign": {"agree": 2, "disagree": 0}, "on_each_pair's_order": {"agree": 1, "disagree": 0}, "mean_difference": -0.045, "mean_absolute_difference_as_percent_of_the_mean_size": 4.6, "mean_absolute_difference_in_changes_between_members_as_percent_of_their_mean_size": 3.6}, "ωB97M-V against r²SCAN+rVV10": {"on_each_member's_sign": {"agree": 2, "disagree": 0}, "on_each_pair's_order": {"agree": 1, "disagree": 0}, "mean_difference": -0.045, "mean_absolute_difference_as_percent_of_the_mean_size": 4.6, "mean_absolute_difference_in_changes_between_members_as_percent_of_their_mean_size": 25.0}, "RPBE against r²SCAN+rVV10": {"on_each_member's_sign": {"agree": 2, "disagree": 0}, "on_each_pair's_order": {"agree": 1, "disagree": 0}, "mean_difference": -0.065, "mean_absolute_difference_as_percent_of_the_mean_size": 9.8, "mean_absolute_difference_in_changes_between_members_as_percent_of_their_mean_size": 67.9}}}, {"quantity": "the saddle's energy from the gas, in eV", "methods_and_checks": ["Plane-wave PAW DFT on slabs in the DFT code, with no zero-point terms. A learned potential proposed the structures, r²SCAN+rVV10 converged them, and any other method is a single point on those. This sort of step missed our check against measurements. Against 2 measured activation energies of water's and methanol's sticking on Si(001), with zero-point terms added, r²SCAN+rVV10 was off by 0.45 eV on average (123% of their mean size), and too low in each. On the same structures the error was 0.27 eV (74%) in HSE06-D3(BJ), 0.33 eV (92%) in rev-vdW-DF2, 0.15 eV (40%) in RPBE. An apparent activation energy of sticking is only a rough measure of the saddle's energy from the gas. No precursor was checked. RPBE has no dispersion term, so can put a state that dispersion binds, as it does a large adsorbed molecule, far too high. The methods' agreement is therefore also counted without it."], "members": [{"member": "Cl", "note": "Its own record lists a doubt. Its path starts with one bond already parted, for which no saddle was located.", "r²SCAN+rVV10": -3.64, "HSE06-D3(BJ)": -4.04, "rev-vdW-DF2": -3.39, "RPBE": -1.33, "ωB97M-V": -3.78}, {"member": "NEtMe", "note": "Its own record lists a doubt.", "r²SCAN+rVV10": -5.0, "HSE06-D3(BJ)": -5.43, "rev-vdW-DF2": -4.4, "RPBE": -0.94, "ωB97M-V": -5.31}, {"member": "NMe₂", "note": "Its own record lists a doubt. Its saddle is very loose, or another motion's.", "r²SCAN+rVV10": -5.43, "HSE06-D3(BJ)": -5.72, "rev-vdW-DF2": -4.83, "RPBE": -1.86, "ωB97M-V": -5.73}], "agreement": {"margin": 0.03, "all methods but RPBE": {"on_each_member's_sign": {"agree": 3, "disagree": 0}, "on_each_pair's_order": {"agree": 3, "disagree": 0}}, "all methods": {"on_each_member's_sign": {"agree": 3, "disagree": 0}, "on_each_pair's_order": {"agree": 2, "disagree": 1}}, "HSE06-D3(BJ) against r²SCAN+rVV10": {"on_each_member's_sign": {"agree": 3, "disagree": 0}, "on_each_pair's_order": {"agree": 3, "disagree": 0}, "mean_difference": -0.373, "mean_absolute_difference_as_percent_of_the_mean_size": 8.0, "mean_absolute_difference_in_changes_between_members_as_percent_of_their_mean_size": 7.8}, "rev-vdW-DF2 against r²SCAN+rVV10": {"on_each_member's_sign": {"agree": 3, "disagree": 0}, "on_each_pair's_order": {"agree": 3, "disagree": 0}, "mean_difference": 0.483, "mean_absolute_difference_as_percent_of_the_mean_size": 10.3, "mean_absolute_difference_in_changes_between_members_as_percent_of_their_mean_size": 19.6}, "ωB97M-V against r²SCAN+rVV10": {"on_each_member's_sign": {"agree": 3, "disagree": 0}, "on_each_pair's_order": {"agree": 3, "disagree": 0}, "mean_difference": -0.25, "mean_absolute_difference_as_percent_of_the_mean_size": 5.3, "mean_absolute_difference_in_changes_between_members_as_percent_of_their_mean_size": 9.5}, "RPBE against r²SCAN+rVV10": {"on_each_member's_sign": {"agree": 3, "disagree": 0}, "on_each_pair's_order": {"agree": 2, "disagree": 1}, "mean_difference": 3.31, "mean_absolute_difference_as_percent_of_the_mean_size": 70.6, "mean_absolute_difference_in_changes_between_members_as_percent_of_their_mean_size": 97.8}}}, {"quantity": "the reaction energy, in eV", "methods_and_checks": ["Plane-wave PAW DFT on slabs in the DFT code, with no zero-point terms. A learned potential proposed the structures, r²SCAN+rVV10 converged them, and any other method is a single point on those. This sort of step missed our check against measurements. Against 2 measured activation energies of water's and methanol's sticking on Si(001), with zero-point terms added, r²SCAN+rVV10 was off by 0.45 eV on average (123% of their mean size), and too low in each. On the same structures the error was 0.27 eV (74%) in HSE06-D3(BJ), 0.33 eV (92%) in rev-vdW-DF2, 0.15 eV (40%) in RPBE. An apparent activation energy of sticking is only a rough measure of the saddle's energy from the gas. No precursor was checked. RPBE has no dispersion term, so can put a state that dispersion binds, as it does a large adsorbed molecule, far too high. The methods' agreement is therefore also counted without it."], "members": [{"member": "Cl", "note": "Its own record lists a doubt.", "r²SCAN+rVV10": -6.21, "HSE06-D3(BJ)": -6.8, "rev-vdW-DF2": -5.62, "RPBE": -3.63, "ωB97M-V": -6.46}, {"member": "NEtMe", "note": "Its own record lists a doubt.", "r²SCAN+rVV10": -10.54, "HSE06-D3(BJ)": -11.21, "rev-vdW-DF2": -9.7, "RPBE": -5.85, "ωB97M-V": -11.23}, {"member": "NMe₂", "note": "Its own record lists a doubt.", "r²SCAN+rVV10": -10.63, "HSE06-D3(BJ)": -11.26, "rev-vdW-DF2": -9.79, "RPBE": -6.21, "ωB97M-V": -11.27}], "agreement": {"margin": 0.03, "all methods but RPBE": {"on_each_member's_sign": {"agree": 3, "disagree": 0}, "on_each_pair's_order": {"agree": 3, "disagree": 0}}, "all methods": {"on_each_member's_sign": {"agree": 3, "disagree": 0}, "on_each_pair's_order": {"agree": 3, "disagree": 0}}, "HSE06-D3(BJ) against r²SCAN+rVV10": {"on_each_member's_sign": {"agree": 3, "disagree": 0}, "on_each_pair's_order": {"agree": 3, "disagree": 0}, "mean_difference": -0.63, "mean_absolute_difference_as_percent_of_the_mean_size": 6.9, "mean_absolute_difference_in_changes_between_members_as_percent_of_their_mean_size": 1.8}, "rev-vdW-DF2 against r²SCAN+rVV10": {"on_each_member's_sign": {"agree": 3, "disagree": 0}, "on_each_pair's_order": {"agree": 3, "disagree": 0}, "mean_difference": 0.757, "mean_absolute_difference_as_percent_of_the_mean_size": 8.3, "mean_absolute_difference_in_changes_between_members_as_percent_of_their_mean_size": 5.7}, "ωB97M-V against r²SCAN+rVV10": {"on_each_member's_sign": {"agree": 3, "disagree": 0}, "on_each_pair's_order": {"agree": 3, "disagree": 0}, "mean_difference": -0.527, "mean_absolute_difference_as_percent_of_the_mean_size": 5.8, "mean_absolute_difference_in_changes_between_members_as_percent_of_their_mean_size": 10.0}, "RPBE against r²SCAN+rVV10": {"on_each_member's_sign": {"agree": 3, "disagree": 0}, "on_each_pair's_order": {"agree": 3, "disagree": 0}, "mean_difference": 3.9, "mean_absolute_difference_as_percent_of_the_mean_size": 42.7, "mean_absolute_difference_in_changes_between_members_as_percent_of_their_mean_size": 47.7}}}, {"quantity": "the adsorption energy, in eV", "methods_and_checks": ["Plane-wave PAW DFT on slabs in the DFT code, with no zero-point terms. A learned potential proposed the structures, r²SCAN+rVV10 converged them, and any other method is a single point on those. This sort of step missed our check against measurements. Against 2 measured activation energies of water's and methanol's sticking on Si(001), with zero-point terms added, r²SCAN+rVV10 was off by 0.45 eV on average (123% of their mean size), and too low in each. On the same structures the error was 0.27 eV (74%) in HSE06-D3(BJ), 0.33 eV (92%) in rev-vdW-DF2, 0.15 eV (40%) in RPBE. An apparent activation energy of sticking is only a rough measure of the saddle's energy from the gas. No precursor was checked. RPBE has no dispersion term, so can put a state that dispersion binds, as it does a large adsorbed molecule, far too high. The methods' agreement is therefore also counted without it."], "members": [{"member": "NEtMe", "note": "Its own record lists a doubt.", "r²SCAN+rVV10": -6.11, "HSE06-D3(BJ)": -6.52, "rev-vdW-DF2": -5.48, "RPBE": -2.09, "ωB97M-V": -6.4}, {"member": "NMe₂", "note": "Its own record lists a doubt.", "r²SCAN+rVV10": -6.26, "HSE06-D3(BJ)": -6.64, "rev-vdW-DF2": -5.61, "RPBE": -2.53, "ωB97M-V": -6.48}], "agreement": {"margin": 0.03, "all methods but RPBE": {"on_each_member's_sign": {"agree": 2, "disagree": 0}, "on_each_pair's_order": {"agree": 1, "disagree": 0}}, "all methods": {"on_each_member's_sign": {"agree": 2, "disagree": 0}, "on_each_pair's_order": {"agree": 1, "disagree": 0}}, "HSE06-D3(BJ) against r²SCAN+rVV10": {"on_each_member's_sign": {"agree": 2, "disagree": 0}, "on_each_pair's_order": {"agree": 1, "disagree": 0}, "mean_difference": -0.395, "mean_absolute_difference_as_percent_of_the_mean_size": 6.4, "mean_absolute_difference_in_changes_between_members_as_percent_of_their_mean_size": 20.0}, "rev-vdW-DF2 against r²SCAN+rVV10": {"on_each_member's_sign": {"agree": 2, "disagree": 0}, "on_each_pair's_order": {"agree": 1, "disagree": 0}, "mean_difference": 0.64, "mean_absolute_difference_as_percent_of_the_mean_size": 10.3, "mean_absolute_difference_in_changes_between_members_as_percent_of_their_mean_size": 13.3}, "ωB97M-V against r²SCAN+rVV10": {"on_each_member's_sign": {"agree": 2, "disagree": 0}, "on_each_pair's_order": {"agree": 1, "disagree": 0}, "mean_difference": -0.255, "mean_absolute_difference_as_percent_of_the_mean_size": 4.1, "mean_absolute_difference_in_changes_between_members_as_percent_of_their_mean_size": 46.7}, "RPBE against r²SCAN+rVV10": {"on_each_member's_sign": {"agree": 2, "disagree": 0}, "on_each_pair's_order": {"agree": 1, "disagree": 0}, "mean_difference": 3.88, "mean_absolute_difference_as_percent_of_the_mean_size": 62.7, "mean_absolute_difference_in_changes_between_members_as_percent_of_their_mean_size": 193.3}}}]}